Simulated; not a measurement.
{"formula": "La3(SeO3)4F", "space_group": "P6_3mc", "property": "relaxed structure and formation energy", "method": {"name": "r²SCAN", "program": "dft", "known_error": "On oxides and halides in our tests, it missed measured formation enthalpies by 0.07 eV per atom and volumes by 1% on average. Its competing phases and elements may have used any of our builds. Put on one zero, their energies agreed within 0.13 meV per atom in nine of ten, but about one magnetic run in fifty ended in another state."}, "notes": ["A learned potential took the relaxation's first steps, and DFT finished it. No distortion of lower symmetry was looked for, except any that an order of spins or orbitals brings, so the crystal may be unstable against one.", "The hull is built from a list of measured and predicted phases of these elements, in the same method. Most of those were relaxed by a learned potential and then loosely by DFT, which in a few left the potential's cell as it was.", "A label such as Se1 counts that element's sites, in the structure's order.", "The formation energy is relative to double hcp La, trigonal Se, O₂ molecules and F₂ molecules.", "Our list of phases has no other structure of this formula, so none was compared.", "The gap in r²SCAN is typically 20 to 30% too narrow, by our tests."], "values": {"formation_energy_eV_per_atom": -2.213, "energy_above_hull_meV_per_atom": 0, "cohesive_energy_eV_per_atom": 5.06, "band_gap_eV": 4.68, "gap_is_direct": false, "least_direct_gap_eV": 4.79, "density_g_per_cm3": 4.28, "volume_Å3_per_atom": 18.3, "magnetic_order": "none", "dimensions_of_bonding": 3, "is_polar": true, "nearest_neighbours_Å": {"Se–O": 1.7, "La–F": 2.45}, "neighbours": {"La": "1 F at 2.45 Å and 8 O at 2.47 to 2.65 Å", "Se1 and Se2": "3 O at 1.70 to 1.71 Å [SeO₃ trigonal pyramid]", "O1, O2 and O3": "1 Se at 1.70 to 1.71 Å and 2 La at 2.47 to 2.65 Å", "F": "3 La at 2.45 Å"}, "shortest_distances_of_other_pairs_Å": {"La–La": 3.9}, "lowest_mixture_of_other_formulas": [{"formula": "La2(SeO3)3", "space_group": "Pnma", "share_of_atoms": 0.7, "formation_energy_eV_per_atom": -2.044, "structure_is_from": "the Materials Project"}, {"formula": "La(SeO3)F", "space_group": "P2_1/c", "share_of_atoms": 0.3, "formation_energy_eV_per_atom": -2.591, "structure_is_from": "the Materials Project"}], "energy_above_that_mixture_meV_per_atom": -5}, "structure": {"cell": {"a": 10.752, "c": 7.313}, "sites": [["La", "6c", 0.4638, 0.5362, 0], ["Se", "2b", "1/3", "2/3", 0.4265], ["Se", "6c", 0.1567, 0.8433, 0.7675], ["O", "6c", 0.1818, 0.8182, 0.9912], ["O", "6c", 0.4157, 0.5843, 0.3222], ["O", "12d", 0.0841, 0.414, 0.6974], ["F", "2b", "1/3", "2/3", 0.9572]], "relaxed_in": "r²SCAN", "before_relaxation": {"source": "a guess, made by putting other elements into another crystal's structure, and relaxing or resizing it with learned potentials", "space_group": "P6_3mc", "cell": {"a": 10.732, "c": 7.313}, "sites": [["La", "6c", 0.4634, 0.5366, 0], ["Se", "2b", "1/3", "2/3", 0.4269], ["Se", "6c", 0.1559, 0.8441, 0.7687], ["O", "6c", 0.1817, 0.8183, 0.9924], ["O", "6c", 0.4157, 0.5843, 0.3218], ["O", "12d", 0.0823, 0.4117, 0.6984], ["F", "2b", "1/3", "2/3", 0.9487]]}}, "notes_on_the_results": {"notes": ["Through its 8 O and 1 F, La shares faces with 2 La, edges with 2 La and 2 Se, and corners with 4 Se. Through its 3 O, Se1 shares corners with 6 La. Through its 3 O, Se2 shares edges with 2 La, and corners with 2 La.", "The relaxed crystal is itself among the listed phases, one built by analogy with a form of Lu₃Se₄O₁₂F.", "No moments survive from a start with parallel spins.", "The band gap is indirect, from a point near k = (0.25, 0.08, 0) to A. The least direct gap lies at Γ. Here k is in the reciprocal axes of the conventional cell."]}, "run_times": {"relaxation_and_ground_state": ["The learned potential PET-MAD, first guess at the structure, which DFT may not use (40 atoms): 14 s on 4 vCPUs (AMD EPYC).", "r²SCAN single point, 2 runs (40 atoms): 20 s (80 k-points) and 25 s (36 k-points, spin-polarised) on 16 vCPUs (AMD EPYC).", "r²SCAN relaxation (40 atoms, 36 k-points, 6 steps): 26 s on 16 vCPUs (AMD EPYC).", "r²SCAN single point with band energies, 2 runs (40 atoms, 36 k-points): 28 s (bands at 19 k-points) and 34 s (bands at 25 k-points) on 16 vCPUs (AMD EPYC).", "Together these used 36 vCPU-minutes."]}}